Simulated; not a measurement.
{"formula": "Ti(SO4)2", "space_group": "R3", "property": "lattice thermal conductivity", "of": {"temperature_K": 300}, "method": {"name": "the phonons' Boltzmann equation with three-phonon, four-phonon and isotope scattering, and wave-like tunnelling between branches, on forces from r²SCAN", "program": "The DFT code, phono3py 4.13 and FourPhonon 1.3, with our own scripts for the force constants", "known_error": "In our tests near 300 K, some in PBEsol, crystals that were too anharmonic for this method or had imaginary modes came out at 0.3 to 4 times the measured value."}, "notes": ["The crystal is taken as perfectly ordered, and any mixing of its elements on one kind of site, as in a solid solution, would usually lower the conductivity, and greatly if their masses differ widely.", "An element's sites are numbered in the order in which the structure lists them.", "Wavevectors q are in the reciprocal axes of the conventional cell.", "The remaining notes are on the crystal's structure and ground state.", "The gap in r²SCAN is typically 20 to 30% too narrow, by our tests."], "caution": "Some of these results are doubtful; see the notes after them.", "structure": {"cell": {"a": 8.244, "c": 22.873}, "sites": [["Ti", "3a", 0, 0, 0], ["Ti", "3a", 0, 0, 0.1995], ["Ti", "3a", 0, 0, 0.5015], ["S", "9b", 0.0056, 0.2969, 0.1027], ["S", "9b", 0.0532, 0.6666, 0.2694], ["O", "9b", 0.0341, 0.2103, 0.0486], ["O", "9b", 0.0421, 0.8291, 0.2441], ["O", "9b", 0.0787, 0.8602, 0.5539], ["O", "9b", 0.1491, 0.6715, 0.6147], ["O", "9b", 0.1522, 0.4447, 0.4281], ["O", "9b", 0.1689, 0.7233, 0.3194], ["O", "9b", 0.1857, 0.4518, 0.8153], ["O", "9b", 0.2016, 0.4422, 0.1217]], "relaxed_in": "r²SCAN", "starting_structure": "a calculated one from the Materials Project"}, "values": {"conductivity_W_per_m_K": null}, "ground_state": {"method": "r²SCAN", "program": "dft", "energy_above_hull_meV_per_atom": 22, "magnetic_order": "none"}, "notes_on_the_results": {"notes": ["The conductivity isn't settled, since the calculation gives its phonons a mean width of 13.9% of their frequencies, which is too wide for the method, whose limit is 8%. That width may be the method's error, since the crystal has stiff bonds, with phonons up to 1402 cm⁻¹, and where such bonds swing, as in a molecular ion, this method can overstate four-phonon scattering. Without four-phonon scattering, whose calculated rates are unsure once they are so high, the mean width would be 5.2%. The fitted force constants give no imaginary phonon.", "The solution itself came to 0.91 W/(m K), as a mean over directions. That and the figures below may be far off, and count as no values. In our tests, crystals that were too anharmonic mostly came out at 0.4 to 0.9 times their measured conductivities, but CuI at 4 times. The force constants were fitted to the forces in 92 randomly displaced supercells, with Born charges found by perturbation theory with r²SCAN.", "By direction, the solution came to 0.87 W/(m K) in the plane of a and b, and 0.98 along c.", "The heat capacity is 1.94 MJ/(m³ K). In displacements as large as classical thermal motion's, the cubic forces are 13% of the harmonic ones. The strongest bonds set that figure, which says little of a loosely held atom. Over all the modes, most of which carry little heat, the phonons' widths are on average 13.9% of their frequencies, and would be 5.2% without four-phonon scattering. Four-phonon collisions make 34% of the scattering of those that carry the heat.", "Half of the heat is carried by phonons below 243 cm⁻¹, and nine tenths below 426, in a spectrum that reaches 1402 and whose widest gap runs from 672 to 886. Half is carried by free paths of over 0.62 nm, in modes that hold 5.3% of the heat capacity. Half is carried by phonons that are faster than 1.5 km/s, and half by those that live longer than 0.45 ps. These medians follow whichever modes still carry the heat, so more scattering can raise them.", "By frequency, in steps of 50 cm⁻¹ from zero, the shares of the heat are 26, 10, 5, 4, 5, 8, 16, 12, 6 and 3%, with 5% above 500. By branch, counted from the lowest at each wavevector, the first 6 carry 5, 14, 9, 2, 2 and 2%, and the other 93 together 66%.", "These are the 8 modes with the largest shares of the heat on this mesh of 225 wavevectors, each with its number of equivalent wavevectors, its frequency, speed and lifetime, and their joint share: branch 2 at q = (0, 1/5, 1/3), ×6, 30 cm⁻¹, 2.7 km/s, 2.4 ps, 5.0%; branch 3 at q = (1/5, 0, 0), ×6, 39 cm⁻¹, 3.0 km/s, 0.63 ps, 2.0%; branch 2 at q = (0, 0, 1/3), ×2, 14 cm⁻¹, 3.2 km/s, 3.6 ps, 1.9%; branch 2 at q = (1/5, 0, 0), ×6, 31 cm⁻¹, 3.0 km/s, 0.57 ps, 1.8%; branch 3 at q = (0, 0, 1/3), ×2, 16 cm⁻¹, 3.0 km/s, 3.6 ps, 1.7%; branch 2 at q = (1/5, 0, 1/3), ×6, 35 cm⁻¹, 2.6 km/s, 0.58 ps, 1.1%; branch 2 at q = (0, 1/5, 2/3), ×6, 36 cm⁻¹, 2.2 km/s, 0.97 ps, 1.0%; branch 3 at q = (0, 1/5, 1/3), ×6, 45 cm⁻¹, 3.1 km/s, 0.35 ps, 1.0%. The modes nearest Γ also stand for the longer waves that the mesh misses, so their shares, and those of the lowest frequencies, depend on the mesh. The four-phonon rates are sampled at random, so the lifetime and share of a mode that is scattered mostly that way can be far off.", "It would be 16% higher without four-phonon scattering, the same with one isotope of each element, and the same by relaxation times, which treat every collision as resisting the flow. Tunnelling between modes gives 83% of it, or 0.76 W/(m K), which is left out of the shares of the heat above. In grains of 100 nm, whose walls scatter every phonon, it is 0.91 W/(m K), or 100% as much. That includes 0.76 W/(m K) of tunnelling, which was calculated again with the walls' scattering added to the modes' widths. Of the heat in those grains, tunnelling aside, half is carried below 251 cm⁻¹ and nine tenths below 426, and the lowest three branches carry 28%. With tunnelling, the conductivity within such a grain is 0.87 W/(m K) along a, 0.87 along b and 0.97 along c. Tunnelling isn't calculated again for the mean values without four-phonon scattering and with one isotope of each element, but is held at 0.76 W/(m K).", "By the fitted force constants, the lowest optical mode at Γ is 59 cm⁻¹, with 90% of its kinetic energy on O (17% on O1 and 15% on O7); and the lowest mode of the waves that double the cell, at q = (1/2, 0, 1/2), is 24 cm⁻¹, with 76% of its kinetic energy on O (19% on O6 and 18% on O4) and 17% on S. Under 40 cm⁻¹ the fit can be off by tens of cm⁻¹, and can hide a weak instability. A mode can be low because its atoms are heavy, so these shares needn't show which atom is held most loosely.", "At 300 K its phonons are strongly damped. Heat then also shifts their frequencies, which is left out, and can change the value by a third or more. The widths and the four-phonon share may be too high, and the conductivity too low, since the crystal has stiff bonds, with phonons up to 1402 cm⁻¹, and where such bonds swing, as in a molecular ion, this method can overstate four-phonon scattering.", "A separate calculation of its harmonic spectrum, by frozen waves, found no imaginary mode at its own wavevectors.", "The remaining notes are on the crystal's structure and ground state.", "The crystal lies 22 meV per atom above another structure of this formula, one from our own calculations in space group P-3."]}, "run_times": {"this_property": ["Drawing of randomly displaced supercells: 6 s on 4 vCPUs (AMD EPYC).", "r²SCAN single point, 96 runs: from 5 s (99 atoms, 2 k-points) to 83 s (165 atoms, 4 k-points) on 16 vCPUs, summing to 34 min.", "r²SCAN DFPT permittivity and Born charges with their ground state (33 atoms, 50 k-points, further k-points of its own for the field's response): 43 s on 16 vCPUs (Intel Xeon).", "phono3py and FourPhonon, phonon Boltzmann transport with three-phonon scattering and randomly sampled four-phonon processes, after a fit of force constants to given forces (33 atoms, 225 three-phonon q-points): 18 min on 16 vCPUs (AMD EPYC).", "Together these used 14 vCPU-hours."]}}